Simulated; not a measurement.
{"formula": "AlVO4", "space_group": "C222_1", "property": "surface energy and band edges", "of": {"face": "(1 0 0)", "terminations": ["half a plane of O, with Al at 0.83 Å beneath it as cut", "half a plane of O, with 2 O at 0.18 Å and 2 V at 1.07 Å beneath it as cut"]}, "method": {"name": "r²SCAN on a slab", "program": "dft"}, "notes": ["The cut leaves half of one plane on each side, and a face that ends in a whole plane can have very different values.", "The cut breaks 4.8 Al–O (1.75 Å) and 1.6 V–O (1.70 Å) bonds per nm², for the two new faces together.", "The slab's two sides differ, so its energy and stress are their means, and any pair of numbers is in the order of the terminations.", "The slab is bare and stoichiometric. A learned potential (PET-OMat) chose its cut.", "The remaining notes are on the crystal's structure and ground state.", "In our tests on thirteen oxides of pentavalent V, the gap in r²SCAN was from 13% narrower than the measured one to 30% wider, and more often wider."], "caution": "Some of these results are doubtful; see the notes after them.", "values": {"mean_surface_energy_J_per_m2": null, "ionisation_energy_eV": null, "electron_affinity_eV": null}, "structure": {"cell": {"a": 7.933, "b": 7.932, "c": 7.922}, "sites": [["Al", "4a", 0.2389, 0, 0], ["V", "4b", 0, 0.2611, 0.25], ["O", "8c", 0.1115, 0.1377, 0.1153], ["O", "8c", 0.1344, 0.3848, 0.3618]], "relaxed_in": "r²SCAN", "starting_structure": "a calculated one from the Alexandria database", "slab": {"atoms": 60, "thickness_A": 19.8, "surface_cell": {"a": 7.92, "b": 7.93, "gamma": 90.0}}}, "ground_state": {"method": "r²SCAN", "program": "dft", "energy_above_hull_meV_per_atom": 40, "magnetic_order": "none"}, "notes_on_the_results": {"notes": ["As cut, the slab has an electric field inside, from a polar cut or from charge that passes between its sides, and it wasn't relaxed. Another termination of this face needn't have one. Such a field tilts a slab's levels, and makes its energy depend on its thickness. So its figures are unreliable, and none is given as a value.", "The remaining notes are on the crystal's structure and ground state.", "The crystal lies 40 meV per atom above another structure of this formula, one from the Materials Project in space group P-1."], "on_the_method": {"known_error": "None applies, since it gives no value."}}, "run_times": {"this_property": ["The learned potential PET-OMat, first guess at the structure, which DFT may not use (12 atoms): 9 s on 4 vCPUs (Intel Xeon).", "The learned potential PET-OMat, screening and relaxations of candidate slabs, 4 runs (at most 128 atoms): from 2.2 min (1 face) to 15 min (12 faces) on 16 vCPUs (AMD EPYC), summing to 24 min.", "r²SCAN relaxation in a fixed cell, 6 runs (cell with vacuum): from 33 s (24 atoms, 9 k-points, 9 steps) to 3.5 min (120 atoms, 6 k-points, 12 steps) on 16 vCPUs, summing to 9.8 min.", "r²SCAN single point, 6 runs: from 15 s (12 atoms, 63 k-points) to 59 s (24 atoms, 12 k-points, cell with vacuum) on 4 vCPUs (Intel Xeon), summing to 3.4 min.", "r²SCAN single point, 12 runs: from 10 s (72 atoms, 2 k-points, cell with vacuum) to 13 min (72 atoms, 49 k-points, cell with vacuum) on 16 vCPUs, summing to 24 min.", "r²SCAN single point with band energies, 3 runs (cell with vacuum): from 49 s (36 atoms, 12 k-points, bands at 22 k-points) to 4.6 min (120 atoms, 6 k-points, bands at 14 k-points) on 16 vCPUs (Intel Xeon), summing to 7.1 min.", "r²SCAN single point with band energies (12 atoms, 32 k-points, bands at 1 k-point): 9 s on 4 vCPUs (Intel Xeon).", "HSE06 single point with band energies (12 atoms, 32 k-points, bands at 1 k-point): 13 s on 16 vCPUs (AMD EPYC).", "HSE06 single point, 2 runs (cell with vacuum): 27 s (24 atoms, 6 k-points) and 3.6 min (72 atoms, 2 k-points) on 16 vCPUs (Intel Xeon).", "Together these used 19 vCPU-hours.", "These runs were for 5 cuts of its faces together."]}}